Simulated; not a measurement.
{"material": "amorphous Y₀.₇Sr₀.₃O₁.₃₅ on 4H-SiC", "family": "amorphous insulators on GaN and silicon carbide", "design": {"channel": "4H-SiC", "host": "Y", "guest": "Sr", "share": 0.3, "nitrogen": 0}, "what": "one periodic stack of partly crystallised Y₀.₇Sr₀.₃O₁.₃₅ and 4H-SiC(0001), with two interfaces", "formula": "Sr12Y28C120H24O66Si120", "method": "Quenched from the melt with the learned potential PET-MAD, and partly relaxed in r²SCAN with the channel's inner planes held. The barriers use this stack's line-up, HSE06 edges for the channel, and dielectric-dependent PBE0 edges for the vibrating glass. The channel is two mirrored halves, whose backs are capped with hydrogen and face each other across a gap.", "check_against_measurements": {"summary": "Barriers for holes were compared with 18 photoemission values from three groups, mostly of simple oxides on GaN. A change of insulator within one group's values was 0.63 eV off, against 1.03 eV for predicting no change, but among the metal oxides alone it was hardly better than predicting no change. Barriers for electrons failed the same check (1.6 eV off, no better than no change), and oxynitrides, the interface's own dipole and the other properties are unchecked.", "properties": {"barrier for holes": {"bar": "missed, with an error in a change of 0.63 eV, where 0.5 was allowed and predicting no change gives 1.03", "least_change_taken_as_resolved": "0.65 eV"}}, "failed": {"barrier for electrons": "an error in a change of 1.63 eV, against a bar of 0.50 and 1.60 for predicting no change"}}, "known_limit": "Against 12 measured cases on GaN and SiC, ten of this method's conduction edges were within about 0.8 eV, as often high as low. MgO's was about 3 eV too low, and that of an oxide of Al and Ti 1.5 eV too high. So a change in the barrier for electrons between insulators was no better than predicting none.", "caveats": ["By our own rule, a cell is partly crystallised if its cations' strongest Bragg peak is over half a perfect crystal's. Glassy ones have 0.15 to 0.4 of it, and some lie between.", "The hybrid's gaps of these glasses can miss those of real films by about 2 eV either way. Silica's is 9.9 eV against a measured 8.9 (Afanas'ev and Stesmans, 2000), and MgO's barriers on GaN are 2.3 eV for holes and 0.1 for electrons, against a measured 1.2 and 2.8 (Supardan and colleagues, 2019)."], "quench_ps": 13.8, "partly_crystallised": true, "strongest_bragg_peak_of_the_cations": 0.648, "barriers_ev": {"electrons": 0.246, "holes": 1.982}, "r2scan_gap_at_one_k_point_ev": 0.832, "largest_force_left_ev_angstrom": 0.148, "structure_from_learned_potential": {"lattice_angstrom": [[9.228, 5.328, 0.0], [-9.228, 5.328, 0.0], [0.0, 0.0, 48.312]], "sites_fractional": [["Si", 0.0035, 0.5039, 0.5676], ["Si", 0.1669, 0.8366, 0.5685], ["Si", 0.0041, 0.0015, 0.5668], ["Si", 0.1652, 0.3329, 0.5669], ["Si", 0.336, 0.667, 0.5683], ["Si", 0.3354, 0.1688, 0.5675], ["Si", 0.499, 0.4982, 0.5672], ["Si", 0.6685, 0.8348, 0.5633], ["Si", 0.5041, 0.0039, 0.5676], ["Si", 0.6685, 0.3373, 0.5673], ["Si", 0.8339, 0.6702, 0.5678], ["Si", 0.8349, 0.1727, 0.5677], ["C", 0.1707, 0.6707, 0.5549], ["C", 0.3348, 0.0006, 0.5547], ["C", 0.1685, 0.1681, 0.5537], ["C", 0.3338, 0.5008, 0.5544], ["C", 0.5008, 0.8349, 0.5543], ["C", 0.5015, 0.3348, 0.5538], ["C", 0.6663, 0.6664, 0.5539], ["C", 0.8358, 0.004, 0.5545], ["C", 0.6684, 0.17, 0.5541], ["C", 0.8357, 0.5041, 0.5545], ["C", 0.0006, 0.8338, 0.5541], ["C", 0.0006, 0.3361, 0.5538], ["Si", 0.1673, 0.6674, 0.5157], ["Si", 0.3333, 0.9999, 0.5156], ["Si", 0.1673, 0.1669, 0.5151], ["Si", 0.333, 0.4999, 0.5154], ["Si", 0.4995, 0.8333, 0.5149], ["Si", 0.5, 0.3333, 0.5152], ["Si", 0.6666, 0.6662, 0.5148], ["Si", 0.8339, 0.001, 0.5149], ["Si", 0.6669, 0.1676, 0.5153], ["Si", 0.8339, 0.5007, 0.5155], ["Si", 0.0005, 0.8331, 0.5153], ["Si", 0.9999, 0.3339, 0.5152], ["C", 0.1667, 0.5, 0.5022], ["C", 0.3333, 0.8333, 0.5022], ["C", 0.1667, 1.0, 0.5022], ["C", 0.3333, 0.3333, 0.5022], ["C", 0.5, 0.6667, 0.5022], ["C", 0.5, 0.1667, 0.5022], ["C", 0.6667, 0.5, 0.5022], ["C", 0.8333, 0.8333, 0.5022], ["C", 0.6667, 1.0, 0.5022], ["C", 0.8333, 0.3333, 0.5022], ["C", 0.0, 0.6667, 0.5022], ["C", 0.0, 0.1667, 0.5022], ["Si", 0.1667, 0.5, 0.463], ["Si", 0.3333, 0.8333, 0.463], ["Si", 0.1667, 1.0, 0.463], ["Si", 0.3333, 0.3333, 0.463], ["Si", 0.5, 0.6667, 0.463], ["Si", 0.5, 0.1667, 0.463], ["Si", 0.6667, 0.5, 0.463], ["Si", 0.8333, 0.8333, 0.463], ["Si", 0.6667, 1.0, 0.463], ["Si", 0.8333, 0.3333, 0.463], ["Si", 0.0, 0.6667, 0.463], ["Si", 0.0, 0.1667, 0.463], ["C", 0.1667, 0.6667, 0.4499], ["C", 0.3333, 0.0, 0.4499], ["C", 0.1667, 0.1667, 0.4499], ["C", 0.3333, 0.5, 0.4499], ["C", 0.5, 0.8333, 0.4499], ["C", 0.5, 0.3333, 0.4499], ["C", 0.6667, 0.6667, 0.4499], ["C", 0.8333, 0.0, 0.4499], ["C", 0.6667, 0.1667, 0.4499], ["C", 0.8333, 0.5, 0.4499], ["C", 0.0, 0.8333, 0.4499], ["C", 0.0, 0.3333, 0.4499], ["Si", 0.1667, 0.6667, 0.4109], ["Si", 0.3333, 0.0, 0.4109], ["Si", 0.1667, 0.1667, 0.4109], ["Si", 0.3333, 0.5, 0.4109], ["Si", 0.5, 0.8333, 0.4109], ["Si", 0.5, 0.3333, 0.4109], ["Si", 0.6667, 0.6667, 0.4109], ["Si", 0.8333, 0.0, 0.4109], ["Si", 0.6667, 0.1667, 0.4109], ["Si", 0.8333, 0.5, 0.4109], ["Si", 0.0, 0.8333, 0.4109], ["Si", 0.0, 0.3333, 0.4109], ["C", 1.0, 0.5, 0.398], ["C", 0.1667, 0.8333, 0.398], ["C", 0.0, 0.0, 0.398], ["C", 0.1667, 0.3333, 0.398], ["C", 0.3333, 0.6667, 0.398], ["C", 0.3333, 0.1667, 0.398], ["C", 0.5, 0.5, 0.398], ["C", 0.6667, 0.8333, 0.398], ["C", 0.5, 1.0, 0.398], ["C", 0.6667, 0.3333, 0.398], ["C", 0.8333, 0.6667, 0.398], ["C", 0.8333, 0.1667, 0.398], ["Si", 1.0, 0.5, 0.3588], ["Si", 0.1667, 0.8333, 0.3588], ["Si", 0.0, 0.0, 0.3588], ["Si", 0.1667, 0.3333, 0.3588], ["Si", 0.3333, 0.6667, 0.3588], ["Si", 0.3333, 0.1667, 0.3588], ["Si", 0.5, 0.5, 0.3588], ["Si", 0.6667, 0.8333, 0.3588], ["Si", 0.5, 1.0, 0.3588], ["Si", 0.6667, 0.3333, 0.3588], ["Si", 0.8333, 0.6667, 0.3588], ["Si", 0.8333, 0.1667, 0.3588], ["C", 0.1667, 0.6667, 0.3457], ["C", 0.3333, 0.0, 0.3457], ["C", 0.1667, 0.1667, 0.3457], ["C", 0.3333, 0.5, 0.3457], ["C", 0.5, 0.8333, 0.3457], ["C", 0.5, 0.3333, 0.3457], ["C", 0.6667, 0.6667, 0.3457], ["C", 0.8333, 0.0, 0.3457], ["C", 0.6667, 0.1667, 0.3457], ["C", 0.8333, 0.5, 0.3457], ["C", 0.0, 0.8333, 0.3457], ["C", 0.0, 0.3333, 0.3457], ["H", 0.1667, 0.6667, 0.3236], ["H", 0.3333, 0.0, 0.3236], ["H", 0.1667, 0.1667, 0.3236], ["H", 0.3333, 0.5, 0.3236], ["H", 0.5, 0.8333, 0.3236], ["H", 0.5, 0.3333, 0.3236], ["H", 0.6667, 0.6667, 0.3236], ["H", 0.8333, 0.0, 0.3236], ["H", 0.6667, 0.1667, 0.3236], ["H", 0.8333, 0.5, 0.3236], ["H", 0.0, 0.8333, 0.3236], ["H", 0.0, 0.3333, 0.3236], ["Si", 0.0014, 0.4939, 0.9984], ["Si", 0.1657, 0.8283, 0.9978], ["Si", 0.0016, 0.0028, 0.9994], ["Si", 0.1759, 0.3345, 0.9985], ["Si", 0.3269, 0.6631, 0.9975], ["Si", 0.3341, 0.1653, 0.0009], ["Si", 0.5023, 0.5121, 0.0006], ["Si", 0.6715, 0.8388, 0.9992], ["Si", 0.5, 0.0004, 0.997], ["Si", 0.663, 0.3388, 0.9988], ["Si", 0.8353, 0.6684, 0.008], ["Si", 0.8346, 0.1667, 0.9983], ["C", 0.1631, 0.6639, 0.0124], ["C", 0.3326, 0.9966, 0.0122], ["C", 0.1679, 0.1661, 0.0131], ["C", 0.3335, 0.5029, 0.0132], ["C", 0.4999, 0.8328, 0.0112], ["C", 0.4991, 0.3386, 0.013], ["C", 0.6706, 0.6724, 0.014], ["C", 0.8354, 0.0026, 0.0129], ["C", 0.6673, 0.1706, 0.0111], ["C", 0.8345, 0.4995, 0.0124], ["C", 0.0027, 0.8357, 0.0128], ["C", 0.0036, 0.3305, 0.0121], ["Si", 0.1667, 0.6662, 0.0514], ["Si", 0.3336, 0.9987, 0.0514], ["Si", 0.1666, 0.1671, 0.0519], ["Si", 0.3325, 0.5003, 0.0518], ["Si", 0.4996, 0.8335, 0.0509], ["Si", 0.4993, 0.3338, 0.0519], ["Si", 0.6665, 0.6678, 0.0532], ["Si", 0.8336, 0.0013, 0.0518], ["Si", 0.6663, 0.1669, 0.051], ["Si", 0.8337, 0.4988, 0.0525], ["Si", 0.0016, 0.8347, 0.0527], ["Si", 0.0012, 0.3328, 0.0513], ["C", 0.1667, 0.5, 0.065], ["C", 0.3333, 0.8333, 0.065], ["C", 0.1667, 1.0, 0.065], ["C", 0.3333, 0.3333, 0.065], ["C", 0.5, 0.6667, 0.065], ["C", 0.5, 0.1667, 0.065], ["C", 0.6667, 0.5, 0.065], ["C", 0.8333, 0.8333, 0.065], ["C", 0.6667, 1.0, 0.065], ["C", 0.8333, 0.3333, 0.065], ["C", 0.0, 0.6667, 0.065], ["C", 0.0, 0.1667, 0.065], ["Si", 0.1667, 0.5, 0.1042], ["Si", 0.3333, 0.8333, 0.1042], ["Si", 0.1667, 1.0, 0.1042], ["Si", 0.3333, 0.3333, 0.1042], ["Si", 0.5, 0.6667, 0.1042], ["Si", 0.5, 0.1667, 0.1042], ["Si", 0.6667, 0.5, 0.1042], ["Si", 0.8333, 0.8333, 0.1042], ["Si", 0.6667, 1.0, 0.1042], ["Si", 0.8333, 0.3333, 0.1042], ["Si", 0.0, 0.6667, 0.1042], ["Si", 0.0, 0.1667, 0.1042], ["C", 0.1667, 0.6667, 0.1173], ["C", 0.3333, 0.0, 0.1173], ["C", 0.1667, 0.1667, 0.1173], ["C", 0.3333, 0.5, 0.1173], ["C", 0.5, 0.8333, 0.1173], ["C", 0.5, 0.3333, 0.1173], ["C", 0.6667, 0.6667, 0.1173], ["C", 0.8333, 0.0, 0.1173], ["C", 0.6667, 0.1667, 0.1173], ["C", 0.8333, 0.5, 0.1173], ["C", 0.0, 0.8333, 0.1173], ["C", 0.0, 0.3333, 0.1173], ["Si", 0.1667, 0.6667, 0.1564], ["Si", 0.3333, 0.0, 0.1564], ["Si", 0.1667, 0.1667, 0.1564], ["Si", 0.3333, 0.5, 0.1564], ["Si", 0.5, 0.8333, 0.1564], ["Si", 0.5, 0.3333, 0.1564], ["Si", 0.6667, 0.6667, 0.1564], ["Si", 0.8333, 0.0, 0.1564], ["Si", 0.6667, 0.1667, 0.1564], ["Si", 0.8333, 0.5, 0.1564], ["Si", 0.0, 0.8333, 0.1564], ["Si", 0.0, 0.3333, 0.1564], ["C", 1.0, 0.5, 0.1693], ["C", 0.1667, 0.8333, 0.1693], ["C", 0.0, 0.0, 0.1693], ["C", 0.1667, 0.3333, 0.1693], ["C", 0.3333, 0.6667, 0.1693], ["C", 0.3333, 0.1667, 0.1693], ["C", 0.5, 0.5, 0.1693], ["C", 0.6667, 0.8333, 0.1693], ["C", 0.5, 1.0, 0.1693], ["C", 0.6667, 0.3333, 0.1693], ["C", 0.8333, 0.6667, 0.1693], ["C", 0.8333, 0.1667, 0.1693], ["Si", 1.0, 0.5, 0.2085], ["Si", 0.1667, 0.8333, 0.2085], ["Si", 0.0, 0.0, 0.2085], ["Si", 0.1667, 0.3333, 0.2085], ["Si", 0.3333, 0.6667, 0.2085], ["Si", 0.3333, 0.1667, 0.2085], ["Si", 0.5, 0.5, 0.2085], ["Si", 0.6667, 0.8333, 0.2085], ["Si", 0.5, 1.0, 0.2085], ["Si", 0.6667, 0.3333, 0.2085], ["Si", 0.8333, 0.6667, 0.2085], ["Si", 0.8333, 0.1667, 0.2085], ["C", 0.1667, 0.6667, 0.2215], ["C", 0.3333, 0.0, 0.2215], ["C", 0.1667, 0.1667, 0.2215], ["C", 0.3333, 0.5, 0.2215], ["C", 0.5, 0.8333, 0.2215], ["C", 0.5, 0.3333, 0.2215], ["C", 0.6667, 0.6667, 0.2215], ["C", 0.8333, 0.0, 0.2215], ["C", 0.6667, 0.1667, 0.2215], ["C", 0.8333, 0.5, 0.2215], ["C", 0.0, 0.8333, 0.2215], ["C", 0.0, 0.3333, 0.2215], ["H", 0.1667, 0.6667, 0.2437], ["H", 0.3333, 0.0, 0.2437], ["H", 0.1667, 0.1667, 0.2437], ["H", 0.3333, 0.5, 0.2437], ["H", 0.5, 0.8333, 0.2437], ["H", 0.5, 0.3333, 0.2437], ["H", 0.6667, 0.6667, 0.2437], ["H", 0.8333, 0.0, 0.2437], ["H", 0.6667, 0.1667, 0.2437], ["H", 0.8333, 0.5, 0.2437], ["H", 0.0, 0.8333, 0.2437], ["H", 0.0, 0.3333, 0.2437], ["O", 0.0045, 0.996, 0.9661], ["Y", 0.7747, 0.0324, 0.806], ["Y", 0.9994, 0.9649, 0.8696], ["O", 0.5166, 0.0051, 0.601], ["O", 0.2441, 0.1314, 0.755], ["O", 0.5984, 0.0399, 0.8931], ["Y", 0.4347, 0.1143, 0.7485], ["O", 0.9969, 0.0969, 0.9099], ["Y", 0.4666, 0.3624, 0.9454], ["O", 0.8401, 0.1821, 0.6013], ["O", 0.8761, 0.4166, 0.7091], ["O", 0.2126, 0.0703, 0.8496], ["O", 0.3619, 0.3715, 0.8002], ["Y", 0.1853, 0.6828, 0.6306], ["O", 0.5193, 0.8074, 0.6975], ["O", 0.4006, 0.1117, 0.7016], ["O", 0.3457, 0.6698, 0.6022], ["Y", 0.9787, 0.8416, 0.634], ["O", 0.6402, 0.3335, 0.7522], ["O", 0.4334, 0.1147, 0.796], ["O", 0.3068, 0.6528, 0.9645], ["O", 0.7957, 0.2493, 0.7968], ["O", 0.6546, 0.3609, 0.9654], ["Y", 0.6512, 0.2989, 0.6989], ["Sr", 0.1851, 0.0085, 0.9348], ["O", 0.183, 0.5084, 0.651], ["O", 0.8074, 0.0494, 0.7606], ["O", 0.5123, 0.309, 0.9061], ["O", 0.1606, 0.758, 0.7973], ["O", 0.6917, 0.5275, 0.7007], ["Y", 0.3185, 0.4351, 0.6336], ["O", 0.5379, 0.5939, 0.6522], ["Y", 0.5983, 0.8603, 0.7447], ["Sr", 0.0909, 0.4078, 0.6957], ["Y", 0.6461, 0.3284, 0.8038], ["O", 0.5027, 0.0027, 0.9635], ["O", 0.6625, 0.7772, 0.9028], ["Y", 0.6251, 0.883, 0.867], ["O", 0.0047, 0.9986, 0.6], ["Sr", 0.5758, 0.8344, 0.6319], ["Y", 0.8404, 0.2701, 0.7504], ["O", 0.5583, 0.6737, 0.8444], ["O", 0.5652, 0.9953, 0.8334], ["O", 0.0802, 0.8852, 0.6758], ["Y", 0.9529, 0.7539, 0.8087], ["Y", 0.2364, 0.1379, 0.8056], ["Y", 0.9507, 0.6603, 0.6958], ["Y", 0.5312, 0.6048, 0.698], ["O", 0.9015, 0.7524, 0.8499], ["Y", 0.14, 0.6707, 0.7532], ["O", 0.3317, 0.3967, 0.7013], ["O", 0.8212, 0.6765, 0.6014], ["O", 0.9077, 0.599, 0.6489], ["Sr", 0.8246, 0.2562, 0.8659], ["O", 0.1568, 0.8371, 0.6025], ["O", 0.3777, 0.8769, 0.7511], ["O", 0.5193, 0.5479, 0.9678], ["O", 0.0793, 0.443, 0.752], ["Sr", 0.6777, 0.5736, 0.8734], ["O", 0.985, 0.4682, 0.9654], ["O", 0.1582, 0.3257, 0.6002], ["O", 0.5116, 0.5984, 0.7515], ["O", 0.3728, 0.887, 0.6506], ["O", 0.8357, 0.1591, 0.9641], ["Y", 0.6683, 0.514, 0.6322], ["O", 0.1474, 0.8178, 0.9645], ["Sr", 0.9801, 0.9684, 0.7476], ["O", 0.8353, 0.9253, 0.6463], ["O", 0.0334, 0.1536, 0.7116], ["Sr", 0.2697, 0.375, 0.752], ["Sr", 0.493, 0.805, 0.9372], ["O", 0.8888, 0.2288, 0.6596], ["Y", 0.8466, 0.3562, 0.6319], ["O", 0.7479, 0.7954, 0.7242], ["Sr", 0.4609, 0.1409, 0.868], ["Y", 0.3644, 0.8811, 0.6961], ["Y", 0.0174, 0.2813, 0.9372], ["Sr", 0.6694, 0.2004, 0.9334], ["O", 0.992, 0.971, 0.7989], ["O", 0.6474, 0.1063, 0.7216], ["O", 0.565, 0.8283, 0.7902], ["Y", 0.5273, 0.6014, 0.8029], ["O", 0.6728, 0.3437, 0.601], ["O", 0.1646, 0.686, 0.7064], ["O", 0.1969, 0.3332, 0.9648], ["O", 0.01, 0.5093, 0.6011], ["Y", 0.2142, 0.1534, 0.6924], ["Sr", 0.7971, 0.0165, 0.6918], ["Y", 0.4011, 0.8935, 0.8021], ["O", 0.2025, 0.2116, 0.6503], ["O", 0.6231, 0.2955, 0.6528], ["Y", 0.7154, 0.5808, 0.747], ["O", 0.8448, 0.0326, 0.8502], ["O", 0.3433, 0.1698, 0.6007], ["Y", 0.4407, 0.1036, 0.6308], ["O", 0.6665, 0.3504, 0.8472], ["O", 0.3406, 0.167, 0.9672], ["O", 0.687, 0.8406, 0.9659], ["O", 0.9778, 0.8186, 0.9095], ["Sr", 0.0258, 0.6245, 0.9297], ["O", 0.5012, 0.496, 0.6007], ["Y", 0.9901, 0.1485, 0.6303], ["O", 0.9334, 0.3772, 0.9078], ["O", 0.9566, 0.7056, 0.7447], ["O", 0.7254, 0.5772, 0.7942], ["Y", 0.8437, 0.891, 0.9318]]}, "structure_after_r2scan": {"lattice_angstrom": [[9.228, 5.328, 0.0], [-9.228, 5.328, 0.0], [0.0, 0.0, 48.312]], "sites_fractional": [["Si", 0.9997, 0.4997, 0.5678], ["Si", 0.1656, 0.8343, 0.5693], ["Si", 0.0032, 0.9976, 0.5672], ["Si", 0.1615, 0.3287, 0.5674], ["Si", 0.3321, 0.6626, 0.5685], ["Si", 0.3343, 0.1682, 0.5682], ["Si", 0.4952, 0.4955, 0.5674], ["Si", 0.6675, 0.8332, 0.5594], ["Si", 0.5027, 0.0021, 0.5682], ["Si", 0.6666, 0.3353, 0.567], ["Si", 0.8328, 0.6672, 0.5681], ["Si", 0.8321, 0.1705, 0.5675], ["C", 0.1679, 0.668, 0.5555], ["C", 0.3336, 0.9992, 0.5555], ["C", 0.1666, 0.1652, 0.5542], ["C", 0.3304, 0.4975, 0.5546], ["C", 0.499, 0.8323, 0.5548], ["C", 0.4998, 0.3334, 0.554], ["C", 0.6647, 0.6643, 0.5542], ["C", 0.8351, 0.0021, 0.5547], ["C", 0.6659, 0.1673, 0.5542], ["C", 0.834, 0.502, 0.5545], ["C", 0.9995, 0.831, 0.5544], ["C", 0.9984, 0.3333, 0.5539], ["Si", 0.1666, 0.6667, 0.5159], ["Si", 0.3332, 0.0001, 0.516], ["Si", 0.1673, 0.1663, 0.5154], ["Si", 0.3319, 0.4988, 0.5155], ["Si", 0.4989, 0.833, 0.5146], ["Si", 0.4993, 0.3328, 0.5153], ["Si", 0.6663, 0.6653, 0.5144], ["Si", 0.8344, 0.0012, 0.5145], ["Si", 0.6664, 0.1674, 0.5153], ["Si", 0.834, 0.5006, 0.5155], ["Si", 0.0008, 0.8325, 0.5155], ["Si", 0.9995, 0.3337, 0.5153], ["C", 0.1667, 0.5, 0.5022], ["C", 0.3333, 0.8333, 0.5022], ["C", 0.1667, 1.0, 0.5022], ["C", 0.3333, 0.3333, 0.5022], ["C", 0.5, 0.6667, 0.5022], ["C", 0.5, 0.1667, 0.5022], ["C", 0.6667, 0.5, 0.5022], ["C", 0.8333, 0.8333, 0.5022], ["C", 0.6667, 1.0, 0.5022], ["C", 0.8333, 0.3333, 0.5022], ["C", 0.0, 0.6667, 0.5022], ["C", 0.0, 0.1667, 0.5022], ["Si", 0.1667, 0.5, 0.463], ["Si", 0.3333, 0.8333, 0.463], ["Si", 0.1667, 1.0, 0.463], ["Si", 0.3333, 0.3333, 0.463], ["Si", 0.5, 0.6667, 0.463], ["Si", 0.5, 0.1667, 0.463], ["Si", 0.6667, 0.5, 0.463], ["Si", 0.8333, 0.8333, 0.463], ["Si", 0.6667, 1.0, 0.463], ["Si", 0.8333, 0.3333, 0.463], ["Si", 0.0, 0.6667, 0.463], ["Si", 0.0, 0.1667, 0.463], ["C", 0.1667, 0.6667, 0.4499], ["C", 0.3333, 0.0, 0.4499], ["C", 0.1667, 0.1667, 0.4499], ["C", 0.3333, 0.5, 0.4499], ["C", 0.5, 0.8333, 0.4499], ["C", 0.5, 0.3333, 0.4499], ["C", 0.6667, 0.6667, 0.4499], ["C", 0.8333, 0.0, 0.4499], ["C", 0.6667, 0.1667, 0.4499], ["C", 0.8333, 0.5, 0.4499], ["C", 0.0, 0.8333, 0.4499], ["C", 0.0, 0.3333, 0.4499], ["Si", 0.1667, 0.6667, 0.4109], ["Si", 0.3333, 0.0, 0.4109], ["Si", 0.1667, 0.1667, 0.4109], ["Si", 0.3333, 0.5, 0.4109], ["Si", 0.5, 0.8333, 0.4109], ["Si", 0.5, 0.3333, 0.4109], ["Si", 0.6667, 0.6667, 0.4109], ["Si", 0.8333, 0.0, 0.4109], ["Si", 0.6667, 0.1667, 0.4109], ["Si", 0.8333, 0.5, 0.4109], ["Si", 0.0, 0.8333, 0.4109], ["Si", 0.0, 0.3333, 0.4109], ["C", 1.0, 0.5, 0.398], ["C", 0.1667, 0.8333, 0.398], ["C", 0.0, 0.0, 0.398], ["C", 0.1667, 0.3333, 0.398], ["C", 0.3333, 0.6667, 0.398], ["C", 0.3333, 0.1667, 0.398], ["C", 0.5, 0.5, 0.398], ["C", 0.6667, 0.8333, 0.398], ["C", 0.5, 1.0, 0.398], ["C", 0.6667, 0.3333, 0.398], ["C", 0.8333, 0.6667, 0.398], ["C", 0.8333, 0.1667, 0.398], ["Si", 1.0, 0.5, 0.3588], ["Si", 0.1667, 0.8333, 0.3588], ["Si", 0.0, 0.0, 0.3588], ["Si", 0.1667, 0.3333, 0.3588], ["Si", 0.3333, 0.6667, 0.3588], ["Si", 0.3333, 0.1667, 0.3588], ["Si", 0.5, 0.5, 0.3588], ["Si", 0.6667, 0.8333, 0.3588], ["Si", 0.5, 1.0, 0.3588], ["Si", 0.6667, 0.3333, 0.3588], ["Si", 0.8333, 0.6667, 0.3588], ["Si", 0.8333, 0.1667, 0.3588], ["C", 0.1667, 0.6667, 0.3457], ["C", 0.3333, 0.0, 0.3457], ["C", 0.1667, 0.1667, 0.3457], ["C", 0.3333, 0.5, 0.3457], ["C", 0.5, 0.8333, 0.3457], ["C", 0.5, 0.3333, 0.3457], ["C", 0.6667, 0.6667, 0.3457], ["C", 0.8333, 0.0, 0.3457], ["C", 0.6667, 0.1667, 0.3457], ["C", 0.8333, 0.5, 0.3457], ["C", 0.0, 0.8333, 0.3457], ["C", 0.0, 0.3333, 0.3457], ["H", 0.1667, 0.6667, 0.3236], ["H", 0.3333, 0.0, 0.3236], ["H", 0.1667, 0.1667, 0.3236], ["H", 0.3333, 0.5, 0.3236], ["H", 0.5, 0.8333, 0.3236], ["H", 0.5, 0.3333, 0.3236], ["H", 0.6667, 0.6667, 0.3236], ["H", 0.8333, 0.0, 0.3236], ["H", 0.6667, 0.1667, 0.3236], ["H", 0.8333, 0.5, 0.3236], ["H", 0.0, 0.8333, 0.3236], ["H", 0.0, 0.3333, 0.3236], ["Si", 0.0037, 0.4964, 0.9997], ["Si", 0.1595, 0.8217, 0.9992], ["Si", 0.0026, 0.0017, 0.9992], ["Si", 0.1757, 0.3336, 0.9985], ["Si", 0.3283, 0.662, 0.9985], ["Si", 0.3334, 0.1639, 0.001], ["Si", 0.5026, 0.5102, 0.0008], ["Si", 0.672, 0.8387, 0.9992], ["Si", 0.496, 0.9963, 0.9974], ["Si", 0.6632, 0.34, 0.9982], ["Si", 0.8344, 0.6685, 0.0085], ["Si", 0.8342, 0.1661, 0.9984], ["C", 0.1649, 0.6628, 0.0135], ["C", 0.3296, 0.9939, 0.0121], ["C", 0.168, 0.1656, 0.013], ["C", 0.3339, 0.5009, 0.0134], ["C", 0.5005, 0.8323, 0.0116], ["C", 0.4992, 0.3368, 0.0129], ["C", 0.6697, 0.6717, 0.0141], ["C", 0.8363, 0.0027, 0.0127], ["C", 0.6656, 0.1694, 0.0104], ["C", 0.8345, 0.4998, 0.0125], ["C", 0.001, 0.8351, 0.0137], ["C", 0.0032, 0.3303, 0.0121], ["Si", 0.1671, 0.6659, 0.0519], ["Si", 0.3327, 0.998, 0.0514], ["Si", 0.1664, 0.1669, 0.0518], ["Si", 0.3326, 0.4996, 0.0519], ["Si", 0.4999, 0.8334, 0.051], ["Si", 0.4992, 0.3335, 0.0519], ["Si", 0.6663, 0.6678, 0.0532], ["Si", 0.834, 0.0013, 0.0516], ["Si", 0.6659, 0.1668, 0.0507], ["Si", 0.8336, 0.4991, 0.0527], ["Si", 0.0009, 0.8346, 0.053], ["Si", 0.0014, 0.3325, 0.0513], ["C", 0.1667, 0.5, 0.065], ["C", 0.3333, 0.8333, 0.065], ["C", 0.1667, 1.0, 0.065], ["C", 0.3333, 0.3333, 0.065], ["C", 0.5, 0.6667, 0.065], ["C", 0.5, 0.1667, 0.065], ["C", 0.6667, 0.5, 0.065], ["C", 0.8333, 0.8333, 0.065], ["C", 0.6667, 1.0, 0.065], ["C", 0.8333, 0.3333, 0.065], ["C", 0.0, 0.6667, 0.065], ["C", 0.0, 0.1667, 0.065], ["Si", 0.1667, 0.5, 0.1042], ["Si", 0.3333, 0.8333, 0.1042], ["Si", 0.1667, 1.0, 0.1042], ["Si", 0.3333, 0.3333, 0.1042], ["Si", 0.5, 0.6667, 0.1042], ["Si", 0.5, 0.1667, 0.1042], ["Si", 0.6667, 0.5, 0.1042], ["Si", 0.8333, 0.8333, 0.1042], ["Si", 0.6667, 1.0, 0.1042], ["Si", 0.8333, 0.3333, 0.1042], ["Si", 0.0, 0.6667, 0.1042], ["Si", 0.0, 0.1667, 0.1042], ["C", 0.1667, 0.6667, 0.1173], ["C", 0.3333, 0.0, 0.1173], ["C", 0.1667, 0.1667, 0.1173], ["C", 0.3333, 0.5, 0.1173], ["C", 0.5, 0.8333, 0.1173], ["C", 0.5, 0.3333, 0.1173], ["C", 0.6667, 0.6667, 0.1173], ["C", 0.8333, 0.0, 0.1173], ["C", 0.6667, 0.1667, 0.1173], ["C", 0.8333, 0.5, 0.1173], ["C", 0.0, 0.8333, 0.1173], ["C", 0.0, 0.3333, 0.1173], ["Si", 0.1667, 0.6667, 0.1564], ["Si", 0.3333, 0.0, 0.1564], ["Si", 0.1667, 0.1667, 0.1564], ["Si", 0.3333, 0.5, 0.1564], ["Si", 0.5, 0.8333, 0.1564], ["Si", 0.5, 0.3333, 0.1564], ["Si", 0.6667, 0.6667, 0.1564], ["Si", 0.8333, 0.0, 0.1564], ["Si", 0.6667, 0.1667, 0.1564], ["Si", 0.8333, 0.5, 0.1564], ["Si", 0.0, 0.8333, 0.1564], ["Si", 0.0, 0.3333, 0.1564], ["C", 1.0, 0.5, 0.1693], ["C", 0.1667, 0.8333, 0.1693], ["C", 0.0, 0.0, 0.1693], ["C", 0.1667, 0.3333, 0.1693], ["C", 0.3333, 0.6667, 0.1693], ["C", 0.3333, 0.1667, 0.1693], ["C", 0.5, 0.5, 0.1693], ["C", 0.6667, 0.8333, 0.1693], ["C", 0.5, 1.0, 0.1693], ["C", 0.6667, 0.3333, 0.1693], ["C", 0.8333, 0.6667, 0.1693], ["C", 0.8333, 0.1667, 0.1693], ["Si", 1.0, 0.5, 0.2085], ["Si", 0.1667, 0.8333, 0.2085], ["Si", 0.0, 0.0, 0.2085], ["Si", 0.1667, 0.3333, 0.2085], ["Si", 0.3333, 0.6667, 0.2085], ["Si", 0.3333, 0.1667, 0.2085], ["Si", 0.5, 0.5, 0.2085], ["Si", 0.6667, 0.8333, 0.2085], ["Si", 0.5, 1.0, 0.2085], ["Si", 0.6667, 0.3333, 0.2085], ["Si", 0.8333, 0.6667, 0.2085], ["Si", 0.8333, 0.1667, 0.2085], ["C", 0.1667, 0.6667, 0.2215], ["C", 0.3333, 0.0, 0.2215], ["C", 0.1667, 0.1667, 0.2215], ["C", 0.3333, 0.5, 0.2215], ["C", 0.5, 0.8333, 0.2215], ["C", 0.5, 0.3333, 0.2215], ["C", 0.6667, 0.6667, 0.2215], ["C", 0.8333, 0.0, 0.2215], ["C", 0.6667, 0.1667, 0.2215], ["C", 0.8333, 0.5, 0.2215], ["C", 0.0, 0.8333, 0.2215], ["C", 0.0, 0.3333, 0.2215], ["H", 0.1667, 0.6667, 0.2437], ["H", 0.3333, 0.0, 0.2437], ["H", 0.1667, 0.1667, 0.2437], ["H", 0.3333, 0.5, 0.2437], ["H", 0.5, 0.8333, 0.2437], ["H", 0.5, 0.3333, 0.2437], ["H", 0.6667, 0.6667, 0.2437], ["H", 0.8333, 0.0, 0.2437], ["H", 0.6667, 0.1667, 0.2437], ["H", 0.8333, 0.5, 0.2437], ["H", 0.0, 0.8333, 0.2437], ["H", 0.0, 0.3333, 0.2437], ["O", 0.0108, 0.9931, 0.9657], ["Y", 0.7443, 0.0028, 0.8072], ["Y", 0.9828, 0.9324, 0.8673], ["O", 0.5123, 0.997, 0.6018], ["O", 0.2263, 0.1022, 0.7553], ["O", 0.5741, 0.0053, 0.8954], ["Y", 0.4196, 0.0893, 0.7488], ["O", 0.9518, 0.1398, 0.908], ["Y", 0.4443, 0.3574, 0.9446], ["O", 0.8335, 0.1742, 0.6012], ["O", 0.8603, 0.3929, 0.7098], ["O", 0.1998, 0.0396, 0.8488], ["O", 0.3361, 0.3419, 0.801], ["Y", 0.1733, 0.6628, 0.6302], ["O", 0.5021, 0.7796, 0.6977], ["O", 0.3835, 0.088, 0.7023], ["O", 0.3405, 0.6652, 0.6023], ["Y", 0.9703, 0.8303, 0.6347], ["O", 0.6238, 0.3054, 0.7532], ["O", 0.4164, 0.0857, 0.7963], ["O", 0.3095, 0.6485, 0.9658], ["O", 0.775, 0.2178, 0.7958], ["O", 0.6584, 0.3693, 0.9647], ["Y", 0.6369, 0.2724, 0.6983], ["Sr", 0.2029, 0.9794, 0.9372], ["O", 0.1854, 0.4969, 0.6517], ["O", 0.7844, 0.0143, 0.7618], ["O", 0.4988, 0.2936, 0.9066], ["O", 0.1412, 0.7222, 0.798], ["O", 0.6733, 0.4983, 0.7024], ["Y", 0.3081, 0.4084, 0.634], ["O", 0.5248, 0.5686, 0.6534], ["Y", 0.5796, 0.8283, 0.7454], ["Sr", 0.0757, 0.386, 0.6952], ["Y", 0.6301, 0.2975, 0.8042], ["O", 0.4882, 0.9908, 0.9638], ["O", 0.6739, 0.7742, 0.9033], ["Y", 0.606, 0.85, 0.8679], ["O", 0.9989, 0.9885, 0.6004], ["Sr", 0.5511, 0.8055, 0.635], ["Y", 0.8235, 0.238, 0.7501], ["O", 0.5359, 0.6389, 0.8457], ["O", 0.5408, 0.96, 0.8342], ["O", 0.0524, 0.8691, 0.6786], ["Y", 0.9347, 0.7187, 0.8086], ["Y", 0.2191, 0.1074, 0.8053], ["Y", 0.93, 0.6371, 0.6967], ["Y", 0.514, 0.5757, 0.6987], ["O", 0.8891, 0.7184, 0.8504], ["Y", 0.1206, 0.6417, 0.7534], ["O", 0.3141, 0.3699, 0.7022], ["O", 0.8171, 0.6699, 0.6017], ["O", 0.8972, 0.5841, 0.6498], ["Sr", 0.8295, 0.2223, 0.8737], ["O", 0.1579, 0.8346, 0.6037], ["O", 0.3606, 0.8508, 0.7517], ["O", 0.5222, 0.5437, 0.9678], ["O", 0.0613, 0.416, 0.7527], ["Sr", 0.6587, 0.5329, 0.8719], ["O", 0.99, 0.4774, 0.9665], ["O", 0.1488, 0.3162, 0.6008], ["O", 0.4927, 0.5688, 0.7526], ["O", 0.3555, 0.8672, 0.6518], ["O", 0.8369, 0.1616, 0.964], ["Y", 0.6597, 0.5006, 0.6312], ["O", 0.1216, 0.7916, 0.9665], ["Sr", 0.9603, 0.9383, 0.7485], ["O", 0.8177, 0.9059, 0.6456], ["O", 0.0156, 0.1333, 0.7137], ["Sr", 0.2483, 0.345, 0.7522], ["Sr", 0.491, 0.7941, 0.9375], ["O", 0.8739, 0.2111, 0.66], ["Y", 0.832, 0.3385, 0.6315], ["O", 0.7297, 0.7655, 0.7249], ["Sr", 0.4495, 0.1128, 0.868], ["Y", 0.3504, 0.8582, 0.6971], ["Y", 0.0147, 0.3199, 0.9391], ["Sr", 0.6478, 0.1869, 0.9341], ["O", 0.9801, 0.9361, 0.7999], ["O", 0.6306, 0.0789, 0.7214], ["O", 0.5401, 0.7943, 0.791], ["Y", 0.5039, 0.5695, 0.8038], ["O", 0.6714, 0.3418, 0.6007], ["O", 0.1459, 0.6666, 0.7071], ["O", 0.1939, 0.3314, 0.9646], ["O", 0.0005, 0.499, 0.6016], ["Y", 0.194, 0.1261, 0.6935], ["Sr", 0.7846, 0.9901, 0.6918], ["Y", 0.3782, 0.8623, 0.8022], ["O", 0.1808, 0.1855, 0.6514], ["O", 0.6073, 0.2745, 0.6522], ["Y", 0.6943, 0.5486, 0.7483], ["O", 0.8222, 0.9978, 0.85], ["O", 0.3421, 0.1738, 0.6017], ["Y", 0.4204, 0.0803, 0.6307], ["O", 0.6488, 0.3194, 0.8473], ["O", 0.3422, 0.1657, 0.9673], ["O", 0.6896, 0.8441, 0.9658], ["O", 0.988, 0.8595, 0.9097], ["Sr", 0.9186, 0.5989, 0.9367], ["O", 0.4968, 0.4962, 0.601], ["Y", 0.9741, 0.1322, 0.6299], ["O", 0.8923, 0.3881, 0.9114], ["O", 0.9352, 0.6752, 0.7474], ["O", 0.7018, 0.5457, 0.7958], ["Y", 0.8535, 0.9384, 0.9318]]}, "definitions": "The barrier for holes is the channel's valence edge less the insulator's, and that for electrons is the insulator's conduction edge less the channel's. By our own rule, the glass's valence edge passes over one filled level for every 20 anions, which in oxides usually puts it 0.2 to 0.7 eV under the highest, and with nitrogen can put it further. Its conduction edge passes over up to as many empty levels that are spread over fewer than ten atoms.", "run_times": ["r²SCAN and HSE06 on the channel's crystal (8 atoms): 8 s on 16 vCPUs (Intel Xeon).", "melt, quench and vibrations of the glass with PET-MAD, 6 runs (101 atoms): 2,363 to 3,747 s each on 4 vCPUs (AMD EPYC).", "r²SCAN relaxation of the glass in the DFT code, 6 runs (101 atoms): 216 to 734 s each on 16 vCPUs (Intel Xeon).", "levels of the glass in the DFT code, once with HSE06 and twice with dielectric-dependent PBE0, 6 runs (101 atoms): 351 to 539 s each on 16 vCPUs (Intel Xeon).", "melt and quench of the insulator on the channel with PET-MAD, 10 runs (274 atoms): 1,150 to 2,114 s each on 16 vCPUs (AMD EPYC, Intel Xeon).", "r²SCAN relaxation of the stack in the DFT code, 10 runs (370 atoms): 335 to 698 s each on 16 vCPUs (Intel Xeon)."]}